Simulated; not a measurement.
{"formula": "C14H19NO5S", "space_group": "P2_1", "property": "electric field gradients and quadrupole couplings", "method": {"name": "r²SCAN+rVV10", "program": "dft", "known_error": "In our tests on 74 crystals, 83 quadrupole couplings of various elements lay typically 10% from the measured ones, and within 25% four times in five, though small ones can be far off."}, "notes": ["The gradients are for atoms at rest. Vzz is the tensor's principal value of largest size. A coupling is the size of eQVzz/h, for the isotope's tabulated quadrupole moment Q (Stone, IAEA, INDC(NDS)-0833, 2021). A site's number counts its element's sites in the structure's order.", "Our tests had no ²H, and no ¹⁴N in a molecule. Where water or a CH₃, NH₃ or NH₄ group turns, a measured coupling is an average, and can be far smaller.", "The remaining notes are on the crystal's structure and ground state.", "In a crystal of molecules, the gap in r²SCAN+rVV10 was typically 35 to 45% narrower than by G₀W₀ in our tests."], "caution": "Some of these results are doubtful; see the notes after them.", "structure": {"cell": {"a": 10.769, "b": 5.709, "c": 11.959, "beta": 91.33}, "sites": [["C", "2a", 0.0109, 0, 0.2822], ["C", "2a", 0.0224, 0.4111, 0.4055], ["C", "2a", 0.0873, 0.8518, 0.6514], ["C", "2a", 0.093, 0.6444, 0.7123], ["C", "2a", 0.1211, 0.0573, 0.3396], ["C", "2a", 0.1246, 0.2635, 0.4024], ["C", "2a", 0.1383, 0.3336, 0.0304], ["C", "2a", 0.2553, 0.0381, 0.9191], ["C", "2a", 0.2317, 0.8964, 0.3344], ["C", "2a", 0.264, 0.2223, 0.0104], ["C", "2a", 0.3274, 0.1907, 0.2071], ["C", "2a", 0.3545, 0.0155, 0.3022], ["C", "2a", 0.3635, 0.4025, 0.9848], ["C", "2a", 0.4526, 0.8335, 0.2737], ["H", "2a", 0.0064, 0.8384, 0.2343], ["H", "2a", 0.0278, 0.5707, 0.4543], ["H", "2a", 0.0698, 0.2001, 0.0505], ["H", "2a", 0.1074, 0.4228, 0.9538], ["H", "2a", 0.1684, 0.9636, 0.6469], ["H", "2a", 0.1431, 0.4612, 0.0981], ["H", "2a", 0.1787, 0.5953, 0.7558], ["H", "2a", 0.189, 0.9018, 0.9408], ["H", "2a", 0.2063, 0.3105, 0.4518], ["H", "2a", 0.2243, 0.1191, 0.8407], ["H", "2a", 0.2131, 0.7574, 0.2736], ["H", "2a", 0.2496, 0.8116, 0.4151], ["H", "2a", 0.3456, 0.9574, 0.9052], ["H", "2a", 0.3479, 0.4667, 0.8998], ["H", "2a", 0.3612, 0.5501, 0.0422], ["H", "2a", 0.3818, 0.2951, 0.4187], ["H", "2a", 0.4555, 0.322, 0.9895], ["H", "2a", 0.4451, 0.7698, 0.1884], ["H", "2a", 0.4525, 0.6886, 0.3325], ["O", "2a", 0.3018, 0.0826, 0.1112], ["O", "2a", 0.3253, 0.3998, 0.223], ["O", "2a", 0.3694, 0.5668, 0.5216], ["O", "2a", 0.3913, 0.8664, 0.6663], ["O", "2a", 0.429, 0.4562, 0.7158], ["N", "2a", 0.4154, 0.1346, 0.3973], ["S", "2a", 0.4336, 0.6496, 0.6207]], "relaxed_in": "r²SCAN+rVV10", "starting_structure": "a measured one from the Crystallography Open Database"}, "values": {"sites": {"C1": {"Vzz_1e21_V_per_m2": 2.65, "asymmetry": 0.28}, "C2": {"Vzz_1e21_V_per_m2": 3.24, "asymmetry": 0.03}, "C3": {"Vzz_1e21_V_per_m2": 3.09, "asymmetry": 0.08}, "C4": {"Vzz_1e21_V_per_m2": 2.9, "asymmetry": 0.22}, "C5": {"Vzz_1e21_V_per_m2": 2.62, "asymmetry": 0.47}, "C6": {"Vzz_1e21_V_per_m2": 2.77, "asymmetry": 0.17}, "C7": {"Vzz_1e21_V_per_m2": 0.8, "asymmetry": 0.46}, "C8": {"Vzz_1e21_V_per_m2": 0.72, "asymmetry": 0.05}, "C9": {"Vzz_1e21_V_per_m2": 1.58, "asymmetry": 0.76}, "C10": {"Vzz_1e21_V_per_m2": 5.22, "asymmetry": 0.04}, "C11": {"Vzz_1e21_V_per_m2": 3.47, "asymmetry": 0.97}, "C12": {"Vzz_1e21_V_per_m2": 2.63, "asymmetry": 0.26}, "C13": {"Vzz_1e21_V_per_m2": 0.88, "asymmetry": 0.52}, "C14": {"Vzz_1e21_V_per_m2": 5.49, "asymmetry": 0.33}, "H1": {"Vzz_1e21_V_per_m2": 2.86, "asymmetry": 0.08, "isotope": "2H", "quadrupole_coupling_size_MHz": 0.198, "highest_NQR_line_MHz": 0.152}, "H2": {"Vzz_1e21_V_per_m2": 2.85, "asymmetry": 0.05, "isotope": "2H", "quadrupole_coupling_size_MHz": 0.197, "highest_NQR_line_MHz": 0.15}, "H3": {"Vzz_1e21_V_per_m2": 2.81, "asymmetry": 0.04, "isotope": "2H", "quadrupole_coupling_size_MHz": 0.194, "highest_NQR_line_MHz": 0.147}, "H4": {"Vzz_1e21_V_per_m2": 2.8, "asymmetry": 0.04, "isotope": "2H", "quadrupole_coupling_size_MHz": 0.193, "highest_NQR_line_MHz": 0.147}, "H5": {"Vzz_1e21_V_per_m2": 2.86, "asymmetry": 0.05, "isotope": "2H", "quadrupole_coupling_size_MHz": 0.198, "highest_NQR_line_MHz": 0.151}, "H6": {"Vzz_1e21_V_per_m2": 2.81, "asymmetry": 0.02, "isotope": "2H", "quadrupole_coupling_size_MHz": 0.194, "highest_NQR_line_MHz": 0.146}, "H7": {"Vzz_1e21_V_per_m2": 2.89, "asymmetry": 0.06, "isotope": "2H", "quadrupole_coupling_size_MHz": 0.2, "highest_NQR_line_MHz": 0.153}, "H8": {"Vzz_1e21_V_per_m2": 2.8, "asymmetry": 0.03, "isotope": "2H", "quadrupole_coupling_size_MHz": 0.194, "highest_NQR_line_MHz": 0.147}, "H9": {"Vzz_1e21_V_per_m2": 2.9, "asymmetry": 0.07, "isotope": "2H", "quadrupole_coupling_size_MHz": 0.201, "highest_NQR_line_MHz": 0.154}, "H10": {"Vzz_1e21_V_per_m2": 2.81, "asymmetry": 0.04, "isotope": "2H", "quadrupole_coupling_size_MHz": 0.194, "highest_NQR_line_MHz": 0.147}, "H11": {"Vzz_1e21_V_per_m2": 2.7, "asymmetry": 0.06, "isotope": "2H", "quadrupole_coupling_size_MHz": 0.187, "highest_NQR_line_MHz": 0.143}, "H12": {"Vzz_1e21_V_per_m2": 2.65, "asymmetry": 0.03, "isotope": "2H", "quadrupole_coupling_size_MHz": 0.183, "highest_NQR_line_MHz": 0.139}, "H13": {"Vzz_1e21_V_per_m2": 2.8, "asymmetry": 0.03, "isotope": "2H", "quadrupole_coupling_size_MHz": 0.194, "highest_NQR_line_MHz": 0.147}, "H14": {"Vzz_1e21_V_per_m2": 2.77, "asymmetry": 0.04, "isotope": "2H", "quadrupole_coupling_size_MHz": 0.192, "highest_NQR_line_MHz": 0.146}, "H15": {"Vzz_1e21_V_per_m2": 2.85, "asymmetry": 0.04, "isotope": "2H", "quadrupole_coupling_size_MHz": 0.197, "highest_NQR_line_MHz": 0.149}, "H16": {"Vzz_1e21_V_per_m2": 3.27, "asymmetry": 0.19, "isotope": "2H", "quadrupole_coupling_size_MHz": 0.226, "highest_NQR_line_MHz": 0.181}, "H17": {"Vzz_1e21_V_per_m2": 2.8, "asymmetry": 0.03, "isotope": "2H", "quadrupole_coupling_size_MHz": 0.193, "highest_NQR_line_MHz": 0.146}, "H18": {"Vzz_1e21_V_per_m2": 2.81, "asymmetry": 0.08, "isotope": "2H", "quadrupole_coupling_size_MHz": 0.194, "highest_NQR_line_MHz": 0.149}, "H19": {"Vzz_1e21_V_per_m2": 2.68, "asymmetry": 0.08, "isotope": "2H", "quadrupole_coupling_size_MHz": 0.185, "highest_NQR_line_MHz": 0.142}, "O1": {"Vzz_1e21_V_per_m2": 15.0, "asymmetry": 0.27, "isotope": "17O", "quadrupole_coupling_size_MHz": 9.28, "highest_NQR_line_MHz": 2.74}, "O2": {"Vzz_1e21_V_per_m2": -15.0, "asymmetry": 0.04, "isotope": "17O", "quadrupole_coupling_size_MHz": 9.27, "highest_NQR_line_MHz": 2.78}, "O3": {"Vzz_1e21_V_per_m2": 12.6, "asymmetry": 0.27, "isotope": "17O", "quadrupole_coupling_size_MHz": 7.78, "highest_NQR_line_MHz": 2.3}, "O4": {"Vzz_1e21_V_per_m2": 12.2, "asymmetry": 0.34, "isotope": "17O", "quadrupole_coupling_size_MHz": 7.57, "highest_NQR_line_MHz": 2.22}, "O5": {"Vzz_1e21_V_per_m2": -16.9, "asymmetry": 0.95, "isotope": "17O", "quadrupole_coupling_size_MHz": 10.5, "highest_NQR_line_MHz": 2.79}, "N": {"Vzz_1e21_V_per_m2": -10.8, "asymmetry": 0.36, "Vzz_axis": "at 68° to the line to its nearest atom, an H", "isotope": "14N", "quadrupole_coupling_size_MHz": 5.35, "highest_NQR_line_MHz": 4.49}, "S": {"Vzz_1e21_V_per_m2": 6.05, "asymmetry": 0.56, "isotope": "33S", "quadrupole_coupling_size_MHz": 10.1, "highest_NQR_line_MHz": 5.33}}}, "ground_state": {"method": "r²SCAN+rVV10", "program": "dft", "energy_above_hull_meV_per_atom": 194, "magnetic_order": "none"}, "notes_on_the_results": {"notes": ["By Löwdin's projections, N's p orbital along the axis of Vzz holds 1.75 electrons, and the two across it 1.23 each on average. These counts move charge from anions to cations, so they compare only between sites with like neighbours, and to about 0.03 electron. In our tests such counts followed large changes of a gradient, but not always those of about 10%.", "Where the asymmetry is near 1, Vzz's sign and axis say little."]}, "run_times": {"this_property": ["r²SCAN+rVV10 single point with electric field gradients (80 atoms, 60 k-points): 44 s on 16 vCPUs (AMD EPYC).", "r²SCAN+rVV10 single point (80 atoms, 60 k-points): 65 s on 16 vCPUs (AMD EPYC).", "Together these used 29 vCPU-minutes."]}}